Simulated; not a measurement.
{"formula": "Ba3Bi2(PO4)4", "space_group": "C2/c", "property": "doping limits", "method": {"name": "r²SCAN supercells of the charged native defects, at one k-point, corrected for their size, and set against HSE06's band edges", "program": "VASP 6.6.1, with our DFT code for the band edges and the permittivity, and pydefect 0.10.1 for the correction", "known_error": "Where two crystals' limits differed by 0.75 eV or more, the one with the lower value had reached the higher measured carrier density in 26 of 26 p-type pairs, mostly against three oxides, and 36 of 47 n-type ones, and in wide gaps the limits can be too hopeful by 0.7 eV or more."}, "notes": ["The limits are from vacancies of Ba, Bi, P and O; the vacancy of a whole PO₄ ion; interstitial Ba, Bi, P and O; the antisites O on Ba, O on Bi, O on P, Ba on O, Bi on O, Bi on Ba, P on O, P on Bi and Ba on Bi. Of the sites of O, only three were calculated. Net charges are in brackets, with any spin. With its electrons paired, each is taken at its usual charges, or, if it has none, at growing charges of both signs, up to one that is too great for it, and beyond 4 only as far as its ions' full charges lead. Unpaired electrons are tried where one of those states has a level for them. A listed state needn't be the defect's stable one anywhere in the gap, and at a high charge may include carriers that the host traps beside it. No molecular ion was calculated as an interstitial. The supercell has 100 atoms, and its images lie 11.1 Å apart. There, at one mean-value k-point, away from Γ, VASP relaxed 185 defect structures with PBEsol, and then, with r²SCAN, each defect's best at each charge that it held. A relaxation stops, often at its first step in the second functional, once it is predicted to gain under 4 meV more in the first or 8 meV in the second, and that gain is counted. One that runs out of steps may have up to 50 meV left. The size correction (after Kumagai and Oba) uses a static permittivity of 9 to 26 by axis.", "A limit is the Fermi level at which the first of these native defects costs nothing, and says nothing of whether a dopant dissolves or is shallow.", "The remaining notes are on the crystal's structure and ground state.", "With spin–orbit coupling a gap in r²SCAN is usually too narrow, so it needn't be nearer the real one than the gap without."], "caution": "Some of these results are doubtful; see the notes after them.", "structure": {"cell": {"a": 20.474, "b": 8.804, "c": 8.739, "beta": 109.99}, "sites": [["Ba", "4e", 0, 0.0548, 0.25], ["Ba", "8f", 0.2166, 0.0622, 0.7744], ["Bi", "8f", 0.0812, 0.4418, 0.6843], ["P", "8f", 0.1112, 0.2127, 0.9876], ["P", "8f", 0.1447, 0.3061, 0.4508], ["O", "8f", 0.0651, 0.319, 0.4031], ["O", "8f", 0.0737, 0.0889, 0.0467], ["O", "8f", 0.0795, 0.3736, -0.0034], ["O", "8f", 0.0949, 0.1934, 0.7987], ["O", "8f", 0.1695, 0.4263, 0.3517], ["O", "8f", 0.1733, 0.358, 0.6347], ["O", "8f", 0.1708, 0.1485, 0.4386], ["O", "8f", 0.1896, 0.2079, 0.0731]], "relaxed_in": "r²SCAN", "starting_structure": "a measured one from the Crystallography Open Database"}, "values": {"host_band_gap_eV": 5.54, "p_type_limit_above_valence_band_eV": null, "n_type_limit_below_conduction_band_eV": 1.59, "growth_for_these_limits": "the best for each doping", "are_only_lower_bounds": true}, "ground_state": {"method": "r²SCAN", "program": "our DFT code", "energy_above_hull_meV_per_atom": 0, "magnetic_order": "none"}, "notes_on_the_results": {"notes": ["Aligned by the mean electrostatic potential, HSE06's valence-band top lies 0.80 eV below r²SCAN's, and its conduction-band bottom 0.26 eV above r²SCAN's, whose gap is 4.48 eV with the supercell's settings. These values leave out spin–orbit coupling, which narrows the ground state's gap by 0.78 eV. The chemical potentials are bounded by the crystal's competing phases, calculated in our DFT code with r²SCAN at 0 K, and by O₂ at 1000 K and 1 bar, with free energies from CODATA and the NIST-JANAF tables. Any lower form of its own formula is ignored.", "p-type limit: not settled, since a calculation gave no energy for interstitial Bi (5+), interstitial P (5+) and P on Bi (2+), which might pin first. The structures that did settle put it at 1.93 eV or more, counted from the valence-band top into the gap. With the Fermi level at that value, Bi on Ba (+) costs nothing. This is with chemical potentials, counted from the elements at 0 K, of −6.66 eV for Ba, −2.19 eV for Bi, −6.09 eV for P and −1.10 eV for O, in equilibrium with O₂ gas at 1000 K and 1 bar, solid Ba₃(PO₄)₂ from the Materials Project and solid Ba₂P₂O₇ from the Materials Project.", "In that growth, with the Fermi level at the valence-band top, the formation energies, in the order in which the donors would pin it, are −1.93 eV for Bi on Ba (+), −3.85 eV for the PO₄ vacancy (3+), −2.51 eV for the O vacancy (2+), −2.42 eV for interstitial Bi (3+), −2.81 eV for Ba on O (4+), −2.04 eV for Bi on O (5+), −0.81 eV for the PO₄ vacancy (2+, spin 1/2), −0.24 eV for interstitial Ba (2+), −0.48 eV for Bi on O (4+, spin 1/2), −0.39 eV for P on O (5+), 0.44 eV for Ba on O (3+, spin 1/2), 0.39 eV for interstitial Bi (2+, spin 1/2), 0.75 eV for Bi on O (3+), 2.17 eV for P on O (4+, spin 1/2), 4.35 eV for P on O (3+), 3.27 eV for Bi on O (2+, spin 1/2), 5.20 eV for O on P (3+), 3.64 eV for Ba on O (2+), 5.75 eV for O on P (2+, spin 1/2), 6.66 eV for P on O (2+, spin 1/2), 3.55 eV for interstitial Ba (+, spin 1/2), 5.42 eV for Bi on O (+), 6.61 eV for O on P (+), 7.27 eV for Ba on O (+, spin 1/2), 7.34 eV for O on Ba (+, spin 1/2) and 8.24 eV for P on O (+). For a lower form of Bi on O (5+) and a lower form of P on O (3+) there is only a rough estimate from PBEsol, by which each would pin the Fermi level later. Bi on Ba (+) has 8 O at 2.35 to 2.99 Å, where Ba had 8 O at 2.71 to 2.86 Å.", "n-type limit: 1.59 eV, counted from the conduction-band bottom into the gap. With the Fermi level there, the Bi vacancy (3−) costs nothing. This is in the growth that favours n-type doping most, with chemical potentials, counted from the elements at 0 K, of −5.40 eV for Ba, 0.00 eV for Bi, −1.89 eV for P and −2.66 eV for O, in equilibrium with elemental Bi, solid BiPO₄ from the Materials Project and solid Ba₂P₂O₇ from the Materials Project.", "In that growth, with the Fermi level at the conduction-band bottom, the formation energies, in the order in which the acceptors would pin it, are −4.77 eV for the Bi vacancy (3−), −1.55 eV for Ba on Bi (−), −2.35 eV for the Ba vacancy (2−), −1.91 eV for interstitial O (2−), −1.99 eV for the P vacancy (5−), −1.11 eV for P on O (4−, spin 1/2), −0.79 eV for the P vacancy (4−, spin 1/2), −0.59 eV for O on Bi (3−), −0.55 eV for P on O (3−), −0.21 eV for the Bi vacancy (2−, spin 1/2), −0.07 eV for O on P (5−), 0.74 eV for Bi on O (3−), 1.33 eV for O on P (4−, spin 1/2), 0.90 eV for P on O (2−, spin 1/2), 1.40 eV for Bi on O (2−, spin 1/2), 2.16 eV for O on Bi (2−, spin 1/2), 3.75 eV for O on P (3−), 1.49 eV for interstitial O (−, spin 1/2), 2.98 eV for O on Ba (2−), 2.01 eV for P on O (−), 2.69 eV for Bi on O (−), 6.21 eV for O on P (2−, spin 1/2), 5.43 eV for O on Ba (−, spin 1/2), 5.90 eV for O on Bi (−) and 9.69 eV for O on P (−). For O on P (7−), Ba on O (2−), Ba on O (4−) and a lower form of Bi on O (3−) there is only a rough estimate from PBEsol, by which each would pin the Fermi level later. Around the Bi vacancy (3−), its 5 nearest O (at first 2.20 to 2.60 Å away) move by 0.1 to 0.4 Å outwards.", "HSE06 often falls short in a gap this wide. DD-RSH-CAM, a hybrid whose exact exchange follows the crystal's screening in r²SCAN, puts the band edges 7.4 eV apart, by our DFT code and without spin–orbit coupling. In oxides that is often 0.5 eV or more too wide. With its edges in place of HSE06's, the same defects would give an n-type limit of 2.16 eV. In our tests on four oxides and nitrides, published n-type limits lay within about 0.2 eV of DD-RSH-CAM's, and three p-type ones between the two hybrids'.", "The PO₄ vacancy (4+), O on Ba (2+), O on Bi (+), Bi on Ba (3+), Bi on Ba (2+), P on O (7+), P on O (6+) and the Ba vacancy (−) are left out, since each doesn't hold that charge here, and takes electrons from the valence band or from distant atoms. O on Ba (4−), O on Ba (3−) and O on Bi (5−) are left out, since each doesn't hold that charge here, and gives electrons to the conduction band or to distant atoms. O on Bi (4−) is left out, since it gave no energy, so a limit may in truth lie deeper in the gap. Whether a defect holds a charge was tested only in PBEsol or r²SCAN, so a state that is left out might be held with the Fermi level between r²SCAN's band edge and HSE06's. One of the runs for each of O on Ba (2+), O on Bi (+), O on P (3+), Bi on O (5+), P on O (5+), O on Ba (4−), O on Bi (3−), O on Bi (5−), O on P (−) and Ba on O (2−) gave no usable energy, so a cheaper form may have been missed. A hole or an electron in a wide orbital that is made of a band's own states is taken to move with that band's edge from r²SCAN to HSE06. The formation energies above include that change, which is 0.80 eV for O on Ba (+, spin 1/2) and 0.80 eV for the Bi vacancy (2−, spin 1/2).", "The remaining notes are on the crystal's structure and ground state.", "The ground state's band edges weren't searched for again with spin–orbit coupling, so its gap with that may be too wide.", "Without spin–orbit coupling, a wide gap in r²SCAN of an oxide of Bi is typically within about 10% of the measured edge of absorption."]}, "run_times": {"this_property": ["Our DFT code, r²SCAN single point (50 atoms, 16 k-points): 9 s on 16 vCPUs (AMD EPYC).", "Our DFT code, HSE06 single point with band energies (50 atoms, 9 k-points, bands at 2 k-points): 3.1 min on 16 vCPUs (AMD EPYC).", "Our DFT code, r²SCAN single point with band energies (50 atoms, 32 k-points, bands at 4 k-points): 10 s on 16 vCPUs (AMD EPYC).", "Our DFT code, r²SCAN DFPT Γ-point phonons, permittivity and Born charges with their ground state (50 atoms, 16 k-points, further k-points of its own for the field's response): 2.1 min on 16 vCPUs (AMD EPYC).", "pydefect, finite-size charge corrections, 217 runs: 2 to 3 s each on 4 vCPUs, summing to 8.3 min.", "Our DFT code, r²SCAN DFPT permittivity and Born charges with their ground state (50 atoms, 16 k-points, further k-points of its own for the field's response): 57 s on 16 vCPUs (AMD EPYC).", "Our DFT code, RPA@r²SCAN dielectric matrix at one q-point with its ground state (50 atoms, 1 k-point, 3,088 empty bands, 100 eV screening cutoff): 3.9 min on 16 vCPUs (Intel Xeon).", "Our DFT code, DD-RSH-CAM single point (50 atoms, 9 k-points): 4.3 min on 16 vCPUs (Intel Xeon).", "Our DFT code, DD-RSH-CAM's screened stand-in single point with band energies (50 atoms, 9 k-points, bands at 2 k-points): 11 min on 16 vCPUs (Intel Xeon).", "Its runs, timed or not, include those on the perfect crystal, and any on an element, but not those behind its hull of competing phases."]}}